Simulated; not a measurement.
{"formula": "CaLaPd8B2", "space_group": "P6/mmm", "property": "optical response and colour of a metal", "method": {"name": "r²SCAN", "program": "dft", "known_error": "In our tests on 21 metals, its reflectance near 633 nm missed the measured one by 4 percentage points in the median, but by 19 to 28 in copper, TiN and AuAl₂, and in an earlier test by 38 in VN."}, "notes": ["The spectrum is that of independent particles, without local fields or spin–orbit coupling. The free electrons' damping isn't calculated, but taken as 0.1 eV. The transitions between bands are smeared by 0.1 eV, and their lifetimes, which would smooth peaks and dips, are left out.", "A reflectance is a flat surface's at normal incidence, and the colour is that of its mirror reflection in daylight. They and ε are means over polarisations. The film is free-standing and has that mean ε, and the sunlight is AM1.5G. The sphere is far smaller than the wavelength, and a value for a range is a mean over photon energy.", "r²SCAN misplaces the f levels of La, so the transitions from or to them are unreliable.", "The lowest plasmon is taken as the first energy at which ε₁ rises through zero with an ε₂ under 2, or under 5 if that zero is sharp. The strongest peak of energy loss can lie far higher. Over 8 eV ε₁ often grazes zero, so the plasmon can be many eV wide, and another zero could have counted. Its energy hasn't been tested against measurement."], "structure": {"cell": {"a": 5.452, "c": 7.55}, "sites": [["Ca", "1a", 0, 0, 0], ["La", "1b", 0, 0, 0.5], ["Pd", "2d", "1/3", "2/3", 0.5], ["Pd", "6i", 0.5, 0, 0.1943], ["B", "2c", "1/3", "2/3", 0]], "relaxed_in": "r²SCAN", "starting_structure": "a calculated one from the Open Quantum Materials Database"}, "values": {"unscreened_plasma_energy_of_free_electrons_eV": 3.58, "least_unscreened_plasma_energy_over_polarisations_eV": 2.56, "polarisation_of_plasmon_and_onset": "along c", "lowest_plasmon_eV": 20.65, "interband_onset_eV": null, "reflectance_percent": {"450 nm": 56, "550 nm": 57, "633 nm": 58, "650 nm": 57}, "permittivity_at_633_nm": {"ε1": -2.5, "ε2": 22}, "interband_ε2": {"0.5 eV": 48, "0.75 eV": 39, "1 eV": 40, "1.25 eV": 31, "1.5 eV": 29, "2 eV": 22, "3 eV": 11, "5 eV": 6.2}, "plasmonic_quality_−ε1/ε2_at_633_nm": 0.11, "colour_CIELAB": {"L*": 80, "a*": 0, "b*": 2, "C*": 2}, "sunlight_absorbed_by_an_opaque_piece_percent": 41, "daylight_through_a_10_nm_film_percent": 23, "width_of_hyperbolic_range_eV": 0.0, "absorption_of_a_small_sphere_in_water_um2_per_um3": {"400 to 700 nm": 17, "700 to 1350 nm": 4.7}, "mean_interband_ε2_from_800_to_2500_nm": 36}, "ground_state": {"method": "r²SCAN", "program": "dft", "energy_above_hull_meV_per_atom": 0, "magnetic_order": "none"}, "notes_on_the_results": {"notes": ["The free electrons' plasma energy is 3.58 eV (2.6 across c and 5.0 along c). The plasmon is given for light polarised along c, where the crystal conducts best. That polarisation's ε₁ first rises through zero at 6.26 eV, but with an ε₂ of 3.9 that is too damped to count as a plasmon. With such a loss a zero counts only if its width is under a fifth of its energy, and this one's width is 4.06 eV. The lowest zero that is sharp, or has little loss, is the plasmon at 20.65 eV.", "Up to 8 eV, the mean ε₂ of the transitions between bands has a local peak of 53 at 0.4 eV. For light polarised along c, the ε₂ of the transitions between bands is already over 1 at 0.3 eV, the lowest energy that is looked at, so no onset is given. A clear window, in which it stays under 1 just above the plasmon, is looked for only where the plasmon lies under 5 eV.", "At 633 nm, by axis, ε is 1.1 + 21i across c and −9.6 + 25i along c. Depending on the polarisation, it reflects 54% across c and 65% along c, a contrast of 12 points by the unrounded values.", "The absorption of a small sphere of it in water has no strong, clear peak between 0.5 and 5 eV, but rises to 74 μm² per μm³ by 5 eV. The sphere's plasmon needs ε₁ near −3.5 and a small ε₂.", "From 0.34 eV to 1.55 eV, ε₁ is negative for one polarisation and positive for another, and that is the widest of several such stretches. But to count as hyperbolic it has to be larger in size than ε₂ in both, and no such range is 0.05 eV wide. Within that stretch it comes nearest at 0.55 eV, where ε is 32 + 33i across c and −97 + 86i along c."]}, "run_times": {"this_property": ["r²SCAN single point with independent-particle optics (12 atoms, 384 k-points, 203 bands, k·p interpolation between the k-points): 2.7 min on 4 vCPUs (AMD EPYC)."]}}